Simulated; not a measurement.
{"formula": "Lu3ScO6", "space_group": "R-3", "property": "electronic permittivity and Born charges", "method": {"name": "HSE06 perturbation theory, with the ions held, on the structure from r²SCAN", "program": "dft", "known_error": "In our tests of HSE06 on 19 crystals without moments, the electronic permittivity was typically 2% from the measured one, and at worst 35% too low."}, "notes": ["The indices and the reflectance, at normal incidence, hold well below the gap and above the vibrations, and the polarisability is by Clausius and Mossotti's relation. A single permittivity is a mean over directions, and the single index and the reflectance follow from the mean electronic permittivity. The principal indices are listed lowest first, and the birefringence is their spread.", "Tensors have x along a and y in the plane of a and b, and a Born tensor is that of the atom at its site's listed position, with a row for each direction of the field. An element's sites are numbered in the structure's order.", "The structure's stability wasn't tested in HSE06.", "The remaining notes are on the crystal's structure and ground state.", "The gap in r²SCAN is typically 20 to 30% too narrow, by our tests."], "structure": {"cell": {"a": 9.266, "c": 10.786}, "sites": [["Lu", "18f", 0.0411, 0.2666, 0.2063], ["Sc", "3a", 0, 0, 0], ["Sc", "3b", 0, 0, 0.5], ["O", "18f", 0.0258, 0.2112, 0.4024], ["O", "18f", 0.0279, 0.1865, 0.8771]], "relaxed_in": "r²SCAN", "starting_structure": "a guess, made by putting other elements into another crystal's structure, and relaxing or resizing it with learned potentials"}, "values": {"electronic_permittivity": 3.68, "refractive_index": 1.92, "principal_refractive_indices": [1.906, 1.925, 1.925], "birefringence": 0.019, "reflectance_below_the_gap": 0.099, "electronic_polarisability_Å3_per_formula_unit": 15.1, "electronic_permittivity_tensor": [[3.7, 0, 0], [0, 3.7, 0], [0, 0, 3.63]], "born_charges_e": [{"site": "Lu", "mean": 3.54, "tensor": [[3.8, 0.08, 0.08], [0.11, 3.4, 0], [0.03, -0.09, 3.41]]}, {"site": "Sc1", "mean": 3.71, "tensor": [[3.35, -0.02, 0], [0.02, 3.35, 0], [0, 0, 4.44]]}, {"site": "Sc2", "mean": 3.74, "tensor": [[4.15, 0.13, 0], [-0.13, 4.15, 0], [0, 0, 2.93]]}, {"site": "O1", "mean": -2.38, "tensor": [[-2.1, -0.01, -0.05], [0.02, -2.3, 0.34], [0.06, 0.32, -2.74]]}, {"site": "O2", "mean": -2.4, "tensor": [[-2.55, 0.11, -0.17], [0.09, -2.74, 0.31], [-0.18, 0.35, -1.9]]}]}, "ground_state": {"method": "r²SCAN", "program": "dft", "energy_above_hull_meV_per_atom": 0, "magnetic_order": "none"}, "run_times": {"this_property": ["HSE06 single point (20 atoms, 3×3×3 k-mesh): 43 s on 16 vCPUs (AMD EPYC).", "HSE06 DFPT permittivity and Born charges with their ground state (20 atoms, 3×3×3 k-mesh): 7.9 min on 16 vCPUs (AMD EPYC).", "Together these used 2.3 vCPU-hours."]}}